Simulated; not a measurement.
{"formula": "AgAu8Ge2", "space_group": "C2/m", "property": "Bader charges", "method": {"name": "r²SCAN, with Bader's analysis of the density", "program": "our DFT code", "known_error": "In our tests on over 100 crystals, our DFT code's and VASP's mean charges of an element differed by 0.01 e in the median, and by about 0.3 e at most, in perchlorates, where our DFT code's match a calculation with all the electrons."}, "notes": ["A Bader charge is not an oxidation state: in a salt it's usually smaller, and in an alloy it also counts how the atoms share the space.", "Our own script averages the atoms' charges, and gives any maximum of the density on a bond between two like atoms of a non-metal or metalloid to those atoms.", "Electrons between the atoms, as in an electride, count as an atom's unless the density has a maximum there.", "The values leave out spin–orbit coupling."], "values": {"mean_charges_e": {"Ag": 0.3, "Au": -0.18, "Ge": 0.55}, "mean_basin_volumes_Å3": {"Ag": 15.4, "Au": 19.2, "Ge": 15.9}}, "structure": {"cell": {"a": 16.364, "b": 4.13, "c": 6.34, "beta": 110.31}, "sites": [["Ag", "2a", 0, 0, 0], ["Au", "4i", 0.0931, 0, 0.4815], ["Au", "4i", 0.1811, 0, 0.9722], ["Au", "4i", 0.3692, 0, 0.7886], ["Au", "4i", 0.4565, 0, 0.2602], ["Ge", "4i", 0.3044, 0, 0.3467]], "relaxed_in": "r²SCAN", "starting_structure": "a calculated one from the Alexandria database"}, "ground_state": {"method": "r²SCAN", "program": "our DFT code", "energy_above_hull_meV_per_atom": 96, "magnetic_order": "none"}, "run_times": {"this_property": ["Our DFT code, r²SCAN single point with Bader charges (11 atoms, 480 k-points): 33 s on 16 vCPUs (Intel Xeon)."]}}